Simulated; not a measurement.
{"formula": "ScIn(BO3)2", "space_group": "R-3", "property": "Seebeck coefficient against doping and temperature", "of": {"carriers": "electrons"}, "method": {"name": "Boltzmann equation at a constant relaxation time, on r²SCAN's bands with spin–orbit coupling", "program": "The DFT code and BoltzTraP2 26.3.1", "known_error": "In our only tests with gaps over 1 eV in r²SCAN, on three oxides and TiCoSb, whose gaps reach 2.2 eV, it fell short of all 14 measured coefficients, typically by a third."}, "notes": ["BoltzTraP2 interpolated the bands from 271 k-points that symmetry leaves distinct, and misses further points near the edges by about 1 meV.", "Each mass is that of one parabolic band with as many electrons and the same conductivity or Seebeck coefficient.", "The values without an axis are for grains of all orientations side by side.", "While one sign of carrier conducts, the coefficient depends on how the relaxation time changes with energy, and not on its length. The second set of values has scattering in proportion to the density of states, which in doped crystals missed measurements by more, nearly always falling short, and sometimes had the wrong sign.", "Doping only moves the Fermi level in the static crystal's bands, which is crude at 10²¹ per cm³. Phonon drag and polarons are left out, and whether the crystal can be so doped or so heated isn't calculated.", "The remaining notes are on the crystal's structure and ground state.", "The gap in r²SCAN is typically 20 to 30% too narrow, by our tests."], "structure": {"cell": {"a": 4.804, "c": 15.387}, "sites": [["Sc", "3a", 0, 0, 0], ["In", "3b", 0, 0, 0.5], ["B", "6c", 0, 0, 0.2503], ["O", "18f", 0.0084, 0.2907, 0.7493]], "relaxed_in": "r²SCAN", "starting_structure": "a calculated one, made by putting other elements into a structure from the Materials Project or the Crystallography Open Database and relaxing it with the learned potential PET-OMat"}, "values": {"net_doping_per_cm3": [1e+18, 1e+19, 1e+20, 1e+21], "seebeck_coefficient_microvolt_per_K": {"300 K": [-459, -267, -129, -96], "600 K": [-656, -460, -282, -160], "900 K": [-771, -573, -380, -209]}, "seebeck_coefficient_with_scattering_by_density_of_states_microvolt_per_K": {"300 K": [-393, -202, -42, 68], "600 K": [-526, -329, -142, 13], "900 K": [-626, -428, -233, -53]}, "seebeck_coefficient_by_axis_microvolt_per_K": {"a": {"300 K": [-458, -266, -125, -93], "600 K": [-652, -456, -279, -160], "900 K": [-770, -572, -378, -209]}, "c": {"300 K": [-462, -271, -139, -103], "600 K": [-666, -470, -292, -162], "900 K": [-775, -577, -383, -209]}}, "conductivity_over_relaxation_time_1e18_per_ohm_m_s": {"300 K": [0.037, 0.37, 3.1, 16], "600 K": [0.019, 0.19, 1.7, 11], "900 K": [0.01, 0.1, 0.97, 7.9]}, "conductivity_over_relaxation_time_by_axis_1e18_per_ohm_m_s": {"a": {"300 K": [0.041, 0.41, 3.4, 16], "600 K": [0.021, 0.21, 1.8, 12], "900 K": [0.011, 0.11, 1.0, 8.3]}, "c": {"300 K": [0.029, 0.29, 2.5, 15], "600 K": [0.016, 0.16, 1.4, 10], "900 K": [0.0087, 0.087, 0.84, 6.9]}}, "fermi_level_above_the_conduction_band_bottom_eV": {"300 K": [-0.07, -0.01, 0.09, 0.19], "600 K": [-0.24, -0.12, 0.0, 0.14], "900 K": [-0.47, -0.29, -0.11, 0.08]}, "conductivity_mass_in_electron_masses": {"300 K": [0.76, 0.77, 0.9, 1.8], "600 K": [1.5, 1.5, 1.6, 2.5], "900 K": [2.8, 2.8, 2.9, 3.6]}, "seebeck_mass_in_electron_masses": {"300 K": [0.76, 0.78, 1.1, 3.4], "600 K": [1.8, 1.8, 2.1, 3.4], "900 K": [2.9, 2.9, 3.0, 3.5]}, "highest_power_factor_over_relaxation_time_1e10_W_per_m_K2_s": {"300 K": 14, "600 K": 28, "900 K": 34}, "doping_at_that_power_factor_per_cm3": {"300 K": 1e+21, "600 K": 1e+21, "900 K": 1e+21}, "seebeck_coefficient_at_that_power_factor_microvolt_per_K": {"300 K": -96, "600 K": -160, "900 K": -209}, "with_a_coefficient_of_at_least_100_microvolt_per_K": {"highest_power_factor_over_relaxation_time_1e10_W_per_m_K2_s": {"300 K": 14}, "doping_at_that_power_factor_per_cm3": {"300 K": 8e+20}, "seebeck_coefficient_at_that_power_factor_microvolt_per_K": {"300 K": -100}}, "gap_of_these_bands_eV": 4.84}, "ground_state": {"method": "r²SCAN", "program": "dft", "energy_above_hull_meV_per_atom": 0, "magnetic_order": "none"}, "notes_on_the_results": {"notes": ["The bands have a gap of 4.84 eV, against a gap of 4.83 eV without spin–orbit coupling.", "Within 0.3 eV of their bottom, the conduction bands have minima at Γ (one valley) and at the zone-boundary point k = (0, 0.5, 1) (3 valleys, 0.16 eV higher). Here k is in the reciprocal axes of the conventional cell. Valleys with a barrier of under 15 meV between them count as one.", "The highest power factor is sought among the dopings of 10¹⁷ to 10²¹ per cm³ that give the coefficient the carriers' own sign, and leave the Fermi level within 0.5 eV of the gap. At 300, 600 and 900 K it is still rising at one of those limits. At 300 K its coefficient is under 100 μV/K in size, so the carriers' own conduction of heat would leave a poor thermoelectric."]}, "run_times": {"this_property": ["r²SCAN+SOC single point with band energies, 2 runs (10 atoms, 100 k-points): 10 s (bands at 74 k-points) and 15 s (bands at 234 k-points) on 16 vCPUs (AMD EPYC).", "r²SCAN+SOC single point with band energies (10 atoms, 100 k-points, bands at 3 k-points): 8 s on 4 vCPUs (AMD EPYC).", "BoltzTraP2, band interpolation and Boltzmann transport (10 atoms, 9 bands, 271 irreducible k-points): 12 s on 4 vCPUs (AMD EPYC).", "BoltzTraP2, band interpolation and search for valleys (10 atoms, 9 bands, 271 irreducible k-points): 4 s on 4 vCPUs (AMD EPYC).", "Together these used 8.3 vCPU-minutes."]}}